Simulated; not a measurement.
{"formula": "Sr3TeS2", "space_group": "Immm", "property": "point defect", "of": {"defect": "Cl on S's site"}, "method": {"name": "r²SCAN+rVV10 supercell at one k-point, searched from several starting structures in PBEsol, corrected for its size, and set against HSE06's band edges", "program": "VASP 6.6.1, with our DFT code for the band edges and the permittivity, and pydefect 0.10.1 for the correction"}, "notes": ["Charges from +1 to −1 were calculated, in a supercell of 48 atoms whose images lie 10.8 Å apart. There, at one mean-value k-point, away from Γ, VASP relaxed ten defect structures with PBEsol, and then, with r²SCAN+rVV10, the best at each charge that the defect held. A relaxation stops, often at its first step in the second functional, once it is predicted to gain under 4 meV more in the first or 8 meV in the second, and that gain is counted. One that runs out of steps may have up to 50 meV left. The size correction (after Kumagai and Oba) uses a static permittivity of 10.6 to 14.2 by axis.", "The remaining notes are on the crystal's structure and ground state.", "The gap in r²SCAN+rVV10 is typically 20 to 30% too narrow, by our tests.", "With spin–orbit coupling a gap in r²SCAN+rVV10 is usually too narrow, so it needn't be nearer the real one than the gap without."], "caution": "Some of these results are doubtful; see the notes after them.", "values": {"host_band_gap_eV": 2.65, "stable_charges": [1, 0], "transition_levels": [{"charges": "+1/0", "above_valence_band_eV": 2.61, "below_conduction_band_eV": 0.04, "kind": "shallow donor"}], "formation_energy_with_fermi_level_at_valence_band_top_eV": {"+1": -2.49, "0": 0.11}, "formation_energy_with_fermi_level_in_mid_gap_eV": -1.17, "growth_for_these_energies": {"favours_the_defect": "most", "chemical_potentials_from_elements_at_0_K_eV": {"Cl": -4.38, "S": -4.98}, "in_equilibrium_with": ["the phases into which the crystal would decompose, in its place", "elemental Sr", "solid SrS from the Materials Project", "solid SrCl₂ from the Materials Project"]}}, "structure": {"cell": {"a": 4.384, "b": 6.296, "c": 13.246}, "sites": [["Sr", "2a", 0, 0, 0], ["Sr", "4i", 0, 0, 0.3176], ["Te", "2d", 0.5, 0, 0.5], ["S", "4j", 0.5, 0, 0.165]], "relaxed_in": "r²SCAN+rVV10", "starting_structure": "a calculated one from the Alexandria database"}, "ground_state": {"method": "r²SCAN+rVV10", "program": "our DFT code", "energy_above_hull_meV_per_atom": 55, "magnetic_order": "none"}, "notes_on_the_results": {"notes": ["Aligned by the mean electrostatic potential, HSE06's valence-band top lies 0.30 eV below r²SCAN+rVV10's, and its conduction-band bottom 0.19 eV above r²SCAN+rVV10's, whose gap is 2.16 eV with the supercell's settings. These values leave out spin–orbit coupling, which narrows the ground state's gap by 0.10 eV. Unless it is said below, a deep level stays put while those edges move, so its depth changes by that edge's shift.", "The level (+1/0) is shallow: no deeper state of its electron was found by a search that began in PBEsol, and a hydrogen-like model with a calculated band mass of 0.4 free-electron masses binds it by roughly 0.039 eV.", "At a charge of +1, it has 6 Sr at 3.08 to 3.34 Å, where S had 6 Sr at 2.98 to 3.16 Å.", "These energies put the crystal 55 meV per atom above its competing phases of other formulas, so it is taken as level with them, which narrows the chemical potentials' range or fixes them.", "At a charge of −1 the extra electrons spread widely from each of the search's usual starting structures that settled in PBEsol, whose conduction band lies too low. So four distorted starting structures were relaxed again at a k-point where that band lies 0.73 eV higher. None gave a settled structure with those electrons localised in the gap. A DX centre isn't ruled out.", "Cl₂ is taken as no richer than at 1000 K and 1 bar, and all else is at 0 K. With the Fermi level less than 2.49 eV above the valence-band top its energy is below zero, so it would form until it had pushed the Fermi level back. No growth is in equilibrium with so unstable a crystal. Its own atoms' chemical potentials are on average 0.06 eV higher than those that are used, and one element's may be many times that, which would shift the formation energies, but not the levels.", "Only the nearest neighbours are listed, so longer bonds may be left out. HSE06 often makes so wide a gap too narrow, by a few tenths of an eV or, in the widest, by over 2 eV, so levels may lie further from one edge or both than is given, and one just inside the true gap may be missed. The edges' error also passes into the formation energies of charged states, and of those with a shallow or localised carrier."], "on_the_method": {"known_error": "Twenty donors' levels were 0.15 eV from measured ones on average, but the seven deeper than 0.1 eV were 0.4 off and the worst 1.4; formation energies were 0.5 eV off for Schottky and Frenkel pairs, nearly all in halides, and a like calculation of neutral oxygen vacancies was 0.8 eV off."}}, "run_times": {"this_property": ["Our DFT code, r²SCAN single point, 2 runs (6 atoms): 6 s (48 k-points) and 10 s (192 k-points) on 4 vCPUs (AMD EPYC).", "Our DFT code, r²SCAN single point with band energies, 3 runs (6 atoms): from 8 s (48 k-points, bands at 24 k-points) to 13 s (48 k-points, bands at 78 k-points) on 4 vCPUs, summing to 31 s.", "Our DFT code, HSE06 single point with band energies (6 atoms, 48 k-points, bands at 2 k-points): 45 s on 16 vCPUs (Intel Xeon).", "Our DFT code, r²SCAN DFPT Γ-point phonons, permittivity and Born charges with their ground state (6 atoms, 72 k-points, further k-points of its own for the field's response): 37 s on 16 vCPUs (Intel Xeon).", "pydefect, finite-size charge corrections, 9 runs: 1 to 3 s each on 4 vCPUs (AMD EPYC), summing to 18 s.", "Its runs, timed or not, include those on the perfect crystal, and any on an element, but not those behind its hull of competing phases."]}}